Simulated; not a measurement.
{"formula": "C4H4O2", "space_group": "P-1", "property": "spin–orbit splittings at the band edges", "method": {"name": "r²SCAN with spin–orbit coupling", "program": "dft", "known_error": "In our tests on 11 semiconductors with no atom heavier than tellurium, r²SCAN's split-off energies were typically 5% under the measured ones (in Carrier and Wei, arXiv:cond-mat/0403409), while its gaps are usually too narrow, and its spin splittings have had only one test against measurement (Sakano et al., arXiv:1205.3005)."}, "notes": ["The bands, and so the gap, were made self-consistent with spin–orbit coupling, with no atom moved.", "The crystal has an inversion, which with time reversal keeps every level twofold, so no band's spins are split.", "Coordinates of k are in the reciprocal axes of the conventional cell.", "The remaining notes are on the crystal's structure and ground state.", "In a crystal of molecules, the gap in r²SCAN+rVV10 was typically 35 to 45% narrower than by G₀W₀ in our tests."], "caution": "The crystal's structure or ground state is in some doubt; see the notes after the results.", "values": {"r²SCAN_gap_without_the_coupling_eV": 4.11, "r²SCAN_gap_with_the_coupling_eV": 4.11, "valence_top_at": "zone-boundary point k = (0.5, −0.5, 0)", "conduction_bottom_at": "near k = (0.09, −0.35, 0.54)", "valence_spin_splitting_meV": 0, "valence_spin_splitting_coefficient_α_eV_Å": 0, "conduction_spin_splitting_meV": 0, "conduction_spin_splitting_coefficient_α_eV_Å": 0}, "structure": {"cell": {"a": 4.863, "b": 6.68, "c": 6.885, "alpha": 112.47, "beta": 97.81, "gamma": 105.69}, "sites": [["C", "2i", 0.0938, 0.4402, 0.2383], ["C", "2i", 0.1912, 0.7428, 0.8568], ["C", "2i", 0.3324, 0.5948, 0.3151], ["C", "2i", 0.3831, 0.2277, 0.6017], ["H", "2i", 0.0427, 0.0943, 0.6833], ["H", "2i", 0.1796, 0.8966, 0.9857], ["H", "2i", 0.2756, 0.7885, 0.7346], ["H", "2i", 0.3508, 0.6871, 0.9312], ["O", "2i", 0.2478, 0.2186, 0.7525], ["O", "2i", 0.2754, 0.0955, 0.405]], "relaxed_in": "r²SCAN+rVV10", "starting_structure": "a measured one from the Crystallography Open Database"}, "ground_state": {"method": "r²SCAN+rVV10", "program": "dft", "energy_above_hull_meV_per_atom": 358, "magnetic_order": "none"}, "notes_on_the_results": {"notes": ["Without the coupling, neither edge is a threefold level that lies clear of the other bands, so no split-off energy is given.", "The remaining notes are on the crystal's structure and ground state.", "Its volume ends 9% smaller than in the measured structure from which it began. The calculation leaves out thermal and zero-point expansion.", "Another structure of this formula, in space group P2_12_12_1, made of separate C₆H₆O₃ molecules, lies 154 meV per atom below the crystal."]}, "run_times": {"this_property": ["r²SCAN single point (20 atoms, 60 k-points): 8 s on 4 vCPUs (AMD EPYC).", "r²SCAN single point (20 atoms, 210 k-points): 8 s on 16 vCPUs (AMD EPYC).", "r²SCAN single point with band energies, 2 runs (20 atoms, 60 k-points): 6 s (bands at 180 k-points) and 6 s (bands at 61 k-points) on 16 vCPUs (AMD EPYC).", "r²SCAN+SOC single point with band energies (20 atoms, 60 k-points, with a search for the band edges over many further k-points): 8 s on 16 vCPUs (AMD EPYC).", "Together these used 8.0 vCPU-minutes."]}}